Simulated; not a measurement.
{"formula": "PrSCl", "space_group": "P2_1/c", "property": "band gap", "method": {"name": "HSE06, without phonons or spin–orbit coupling", "program": "our DFT code", "known_error": "In our tests on six semiconductors with 4f electrons in the core, HSE06's gap was narrower than the measured one, mostly an edge of absorption, by 0.35 eV on average and by up to 0.6."}, "notes": ["HSE06's band edges were sought on its k-mesh, at points where the ground state's bands lie at or near their edges, and where its own levels pointed to a narrower gap. So a place that symmetry doesn't fix is usually taken from those bands, and is only rough.", "Real 4f levels can lie within the gap, and absorb light below it.", "Coordinates of k are in the reciprocal axes of the conventional cell.", "The remaining notes are on the crystal's structure and ground state.", "Pr is calculated as trivalent, with its 4f electrons held in the core, so their moment and levels are left out. Its PAW file is pslibrary's, regenerated with an added f projector that was set by agreement with VASP."], "structure": {"cell": {"a": 6.88, "b": 6.972, "c": 7.02, "beta": 100.58}, "sites": [["Pr", "4e", 0.1906, 0.0426, 0.2915], ["S", "4e", 0.0613, 0.743, 0.5114], ["Cl", "4e", 0.432, 0.1525, 0.6733]], "relaxed_in": "r²SCAN+rVV10", "starting_structure": "a guess, made by putting other elements into another crystal's structure, and relaxing or resizing it with learned potentials"}, "values": {"band_gap_eV": 3.64, "gap_type": "indirect", "valence_top_at": "near k = (0, 0.45, 0)", "conduction_bottom_at": "zone-boundary point k = (0.5, 0, 0)", "least_direct_gap_eV": 3.73, "least_direct_gap_at": "zone-boundary point k = (0.5, 0, 0)"}, "ground_state": {"method": "r²SCAN+rVV10", "program": "our DFT code", "energy_above_hull_meV_per_atom": 14, "band_gap_eV": 3.0, "magnetic_order_without_4f_moments": "none"}, "run_times": {"this_property": ["Our DFT code, HSE06 single point with band energies (12 atoms, 3×3×3 k-mesh, bands at 11 k-points): 4.4 min on 16 vCPUs (Intel Xeon)."]}}